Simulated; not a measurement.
{"formula": "LiMnP3O9", "space_group": "P2_12_12_1", "property": "refractive index and optical absorption", "method": {"name": "r²SCAN+U by independent particles, moved to HSE06's gap, without excitons, local fields, phonons or spin–orbit coupling", "program": "dft", "known_error": "We have no test on magnets, and in our tests on 54 other crystals with direct gaps over 1.2 eV, it missed the refractive index measured below the gap by 3% on average."}, "notes": ["In a magnet one shift for all transitions is crude, and those within an ion's own shell, which colour many such crystals, are missing.", "The onsets share the error of HSE06's gap. We have no test on such salts of divalent manganese, and in our tests on ten ionic halides without moments, to which it gave 4 to 6 eV, HSE06 was 1.1 to 2.6 eV narrower than the measured band gap.", "The remaining notes are on the crystal's structure and ground state.", "In our tests on oxides of divalent Mn or Ni, the gap in r²SCAN with a U was mostly too narrow, by up to 1.8 eV.", "r²SCAN+U can choose the wrong magnetic order, or give one to a crystal that really has none."], "caution": "The crystal's structure or ground state is in some doubt; see the notes after the results.", "structure": {"cell": {"a": 8.455, "b": 8.672, "c": 8.765}, "sites": [["Li", "4a", 0.1527, 0.1359, 0.3847], ["Mn", "4a", 0.1275, 0.8565, 0.1626], ["P", "4a", 0.0274, 0.3224, 0.6815], ["P", "4a", 0.1906, 0.4767, 0.1889], ["P", "4a", 0.1996, 0.8073, 0.5632], ["O", "4a", 0.0392, 0.773, 0.6557], ["O", "4a", 0.091, 0.6073, 0.1342], ["O", "4a", 0.105, 0.8775, 0.9166], ["O", "4a", 0.1284, 0.3812, 0.3179], ["O", "4a", 0.1284, 0.1958, 0.6193], ["O", "4a", 0.1374, 0.4633, 0.734], ["O", "4a", 0.1571, 0.8624, 0.4082], ["O", "4a", 0.1919, 0.0968, 0.1585], ["O", "4a", 0.2306, 0.3641, 0.0483]], "relaxed_in": "r²SCAN+U (U = 1.7 eV on Mn)", "starting_structure": "a calculated one from the Materials Project"}, "values": {"refractive_index_at_long_wavelengths": 1.62, "electronic_permittivity": 2.63, "refractive_index_at_589_nm": 1.63, "birefringence_at_long_wavelengths": 0.004, "birefringence_at_589_nm": 0.004, "abbe_number": 77, "onset_of_direct_absorption_at_1_per_μm_eV": 6.62, "onset_above_band_gap_eV": 0.78, "onset_of_direct_absorption_at_10_per_μm_eV": 8.5, "direct_absorption_at_589_nm_per_μm": 0, "efficiency_of_an_ideal_solar_cell_0.5_μm_thick_by_direct_absorption_percent": 0.0}, "ground_state": {"method": "r²SCAN+U", "program": "dft", "energy_above_hull_meV_per_atom": 0, "magnetic_order": "antiferromagnetic", "kind_of_order_is_decided_in_this_method": false}, "notes_on_the_results": {"notes": ["Every transition is moved up by 1.08 eV, which makes the least direct gap 5.87 eV, as in HSE06. The band gap in HSE06 is 5.84 eV, and without phonons nothing is absorbed between the two.", "The transition across r²SCAN+U's least direct gap, at Γ, is forbidden or nearly so: its Kane energy 2|p|²/m is under 0.01 eV. No transition at that point up to 3.0 eV higher has a mean Kane energy of 1 eV.", "Direct absorption that is under 1 per μm, but can still matter in a thick piece, begins at the least direct gap of 5.87 eV.", "The polarisations' onsets lie close together: their spread, from where one reaches 1 per μm to where all do, is 0.02 eV.", "Up to 13 eV, the mean ε₂, smoothed by 0.1 eV, has a peak of 3.4 at 11.7 eV.", "The remaining notes are on the crystal's structure and ground state.", "Learned potentials relaxed some other structures of this formula and put them higher, and DFT didn't calculate them, so one may still be lower.", "The magnetic order is undecided, since the lowest states are too close to rank with confidence.", "The gap depends on the order: in r²SCAN+U and on the same k-points, another state, with a net moment of 5.0 μB per formula unit, has a gap that is 0.17 eV narrower."]}, "run_times": {"this_property": ["HSE06 single point with band energies (56 atoms, 3×3×3 k-mesh, bands at 7 k-points, spin-polarised): 1.9 min on 32 vCPUs (AMD EPYC).", "r²SCAN+U single point with independent-particle optics (56 atoms, 54 k-points, 341 bands, k·p interpolation between the k-points, spin-polarised): 4.4 min on 16 vCPUs (AMD EPYC).", "r²SCAN+U single point with independent-particle optics (56 atoms, 54 k-points, 1 k-point for the optics, 116 empty bands, spin-polarised): 3.4 min on 16 vCPUs (AMD EPYC).", "Together these used 3.1 vCPU-hours."]}}